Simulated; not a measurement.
{"formula": "SrZnMn(PO4)2", "space_group": "P-1", "property": "phonon spectrum", "method": {"name": "harmonic phonons by finite displacements in r²SCAN+U", "program": "The DFT code for the forces and phonopy 4.13 for the interpolation, with our own scripts for the force constants and sums", "known_error": "In our tests of r²SCAN on magnetic insulators, mostly with a U, the highest optical frequency at Γ, without any longitudinal shift, was typically 1% from the measured one and at worst 35% (17 crystals), and the entropy, which lacks the spins' part, up to 22% too low (4)."}, "notes": ["The force constants are from frozen waves at 8 distinct wavevectors, on a superlattice that is at least 10 Å across.", "The LO–TO splitting is from Born charges and ε∞ found by perturbation theory with PBEsol+U, on the crystal as relaxed in PBEsol+U, with a U of 3.9 eV on Mn, so the longitudinal modes and the highest frequency are less sure than the rest.", "The optical frequencies at Γ are without the shift of the longitudinal modes.", "The sums over the modes are given whether or not the crystal survives to each temperature, and leave out anharmonicity, thermal expansion and the spins' part.", "An instability between the calculated wavevectors could be missed, as could a weak one to a uniform strain.", "The Debye temperature is that of a Debye spectrum with the same mean frequency, and can lie far from the usual one, which rests on the sound waves.", "The dispersion's lines are in the reciprocal axes of the conventional cell, and run from Γ up to the wave that doubles the primitive cell. A point with * is interpolated, which is least sure for the lowest branches, and can make a real mode imaginary. At ζ = 0 the longitudinal modes have their shift for that direction.", "Wavevectors q are in the reciprocal axes of the conventional cell.", "The remaining notes are on the crystal's structure and ground state.", "In our tests on oxides of divalent Mn or Ni, the gap in r²SCAN with a U was mostly too narrow, by up to 1.8 eV.", "r²SCAN+U can choose the wrong magnetic order, or give one to a crystal that really has none."], "values": {"has_imaginary_modes": false, "highest_frequency_cm-1": 1176, "optical_frequencies_at_gamma_cm-1": [71, 90, 97, 102, 107, 111, 117, 120, 124, 129, 132, 134, 140, 147, 153, 154, 162, 166, 176, 196, 197, 203, 206, 215, 219, 229, 242, 244, 256, 265, 271, 281, 282, 289, 295, 301, 302, 309, 324, 418, 425, 435, 444, 452, 480, 481, 492, 539, 546, 548, 559, 561, 568, 584, 595, 598, 600, 616, 616, 904, 913, 916, 931, 938, 953, 974, 984, 985, 998, 1049, 1056, 1093, 1110, 1116, 1161], "highest_longitudinal_frequency_at_gamma_cm-1": 1175, "frequencies_at_zone_boundary_cm-1": {"q = (0, 0, 1/2)": [51, 61, 65, 68, 77, 95, 98, 107, 110, 111, 120, 122, 128, 131, 138, 143, 149, 150, 156, 162, 176, 179, 200, 200, 203, 204, 218, 218, 224, 244, 246, 257, 259, 280, 282, 283, 293, 295, 302, 311, 315, 343, 421, 423, 436, 442, 452, 480, 482, 491, 544, 545, 549, 561, 563, 567, 593, 597, 600, 602, 616, 618, 908, 913, 931, 938, 940, 952, 975, 983, 994, 998, 1054, 1055, 1101, 1110, 1162, 1165], "q = (1/2, 1/2, 1/2)": [58, 62, 70, 82, 93, 94, 108, 109, 116, 116, 119, 124, 127, 137, 145, 154, 154, 160, 168, 170, 175, 178, 193, 193, 199, 204, 216, 219, 228, 230, 250, 259, 264, 270, 275, 284, 309, 312, 314, 320, 329, 330, 421, 422, 433, 448, 460, 470, 479, 491, 540, 549, 550, 553, 554, 565, 582, 597, 602, 609, 618, 621, 905, 909, 915, 922, 927, 951, 979, 994, 1010, 1040, 1056, 1075, 1104, 1119, 1124, 1158], "q = (0, 1/2, 0)": [59, 73, 79, 80, 84, 93, 95, 101, 107, 112, 114, 120, 124, 136, 141, 142, 145, 148, 163, 168, 174, 180, 188, 195, 198, 212, 215, 228, 237, 251, 252, 255, 261, 276, 279, 287, 294, 297, 297, 308, 319, 327, 420, 426, 432, 448, 451, 475, 485, 494, 539, 551, 555, 557, 561, 570, 592, 593, 597, 605, 618, 619, 913, 914, 921, 931, 932, 973, 977, 983, 996, 999, 1066, 1067, 1110, 1116, 1132, 1156], "q = (1/2, 1/2, 0)": [61, 68, 69, 82, 87, 93, 102, 105, 112, 121, 124, 129, 133, 136, 146, 147, 156, 162, 163, 174, 174, 179, 190, 195, 202, 205, 219, 220, 228, 229, 252, 256, 257, 275, 278, 286, 308, 313, 314, 320, 326, 328, 417, 424, 433, 451, 460, 469, 483, 487, 540, 546, 552, 553, 555, 565, 582, 594, 604, 609, 616, 622, 908, 910, 918, 920, 925, 951, 979, 996, 1011, 1038, 1056, 1076, 1098, 1126, 1127, 1153], "q = (0, 1/2, 1/2)": [62, 63, 65, 69, 80, 89, 92, 102, 107, 110, 118, 119, 123, 134, 140, 148, 153, 159, 167, 171, 175, 179, 191, 202, 206, 208, 212, 234, 235, 241, 255, 256, 276, 276, 278, 280, 288, 292, 297, 299, 322, 322, 422, 422, 433, 448, 452, 474, 487, 495, 537, 551, 554, 556, 569, 571, 586, 592, 601, 605, 618, 618, 905, 909, 925, 930, 933, 972, 978, 979, 996, 999, 1055, 1065, 1100, 1124, 1148, 1161], "q = (1/2, 0, 0)": [65, 74, 76, 81, 90, 103, 106, 111, 120, 126, 130, 131, 135, 136, 143, 145, 148, 157, 158, 162, 172, 174, 188, 200, 203, 209, 219, 220, 231, 232, 246, 263, 263, 270, 284, 287, 302, 308, 315, 317, 322, 330, 412, 426, 441, 449, 456, 459, 484, 487, 538, 541, 549, 560, 560, 569, 582, 589, 607, 615, 620, 622, 909, 909, 923, 925, 935, 942, 978, 993, 1007, 1033, 1071, 1079, 1101, 1127, 1132, 1133], "q = (1/2, 0, 1/2)": [70, 74, 84, 92, 98, 100, 103, 105, 117, 121, 127, 131, 134, 135, 142, 149, 154, 155, 159, 161, 172, 173, 192, 193, 205, 206, 215, 221, 221, 239, 245, 256, 272, 274, 284, 291, 304, 308, 313, 317, 324, 328, 414, 423, 436, 453, 454, 461, 483, 488, 539, 544, 546, 559, 562, 570, 580, 588, 607, 614, 619, 626, 913, 915, 917, 923, 936, 942, 979, 992, 1007, 1033, 1067, 1085, 1095, 1115, 1135, 1143]}, "dispersion_cm-1": {"(ζ, 0, 0)": {"ζ = 0": [0, 0, 0, 71, 94, 97, 102, 110, 111, 117, 120, 128, 129, 132, 134, 140, 148, 153, 155, 162, 166, 180, 197, 199, 203, 209, 217, 219, 239, 242, 249, 256, 271, 273, 281, 282, 295, 301, 302, 309, 318, 336, 419, 425, 435, 446, 452, 480, 481, 493, 539, 547, 548, 559, 562, 568, 589, 595, 600, 614, 616, 623, 904, 913, 918, 931, 938, 953, 978, 984, 998, 1008, 1049, 1082, 1111, 1113, 1135, 1161], "ζ = 1/4*": [42, 46, 79, 86, 91, 100, 106, 108, 116, 120, 126, 132, 133, 134, 140, 142, 149, 152, 156, 157, 173, 185, 188, 192, 201, 208, 217, 217, 233, 242, 244, 253, 263, 273, 282, 288, 297, 302, 313, 316, 324, 332, 414, 425, 439, 449, 454, 468, 484, 490, 540, 541, 548, 560, 561, 569, 583, 595, 604, 615, 616, 624, 905, 914, 919, 929, 936, 947, 976, 991, 1002, 1026, 1056, 1081, 1104, 1119, 1134, 1149], "ζ = 1/2": [65, 74, 76, 81, 90, 103, 106, 111, 120, 126, 130, 131, 135, 136, 143, 145, 148, 157, 158, 162, 172, 174, 188, 200, 203, 209, 219, 220, 231, 232, 246, 263, 263, 270, 284, 287, 302, 308, 315, 317, 322, 330, 412, 426, 441, 449, 456, 459, 484, 487, 538, 541, 549, 560, 560, 569, 582, 589, 607, 615, 620, 622, 909, 909, 923, 925, 935, 942, 978, 993, 1007, 1033, 1071, 1079, 1101, 1127, 1132, 1133]}, "(0, ζ, 0)": {"ζ = 0": [0, 0, 0, 71, 90, 97, 102, 107, 111, 117, 120, 125, 129, 132, 134, 146, 153, 153, 154, 162, 166, 177, 197, 203, 206, 215, 219, 229, 229, 242, 256, 256, 270, 271, 281, 286, 295, 301, 302, 309, 309, 324, 419, 425, 435, 444, 452, 480, 484, 493, 543, 548, 555, 559, 562, 568, 589, 595, 600, 600, 616, 618, 904, 916, 931, 932, 938, 971, 981, 984, 996, 998, 1049, 1068, 1111, 1113, 1125, 1161], "ζ = 1/4*": [38, 43, 64, 74, 89, 94, 98, 104, 109, 113, 117, 119, 126, 136, 138, 142, 147, 155, 160, 166, 171, 178, 194, 197, 201, 215, 217, 225, 235, 244, 255, 258, 263, 275, 284, 287, 291, 296, 301, 308, 319, 324, 419, 425, 434, 446, 451, 477, 484, 493, 541, 550, 554, 557, 562, 569, 590, 595, 597, 604, 617, 619, 907, 916, 928, 932, 933, 971, 977, 988, 992, 999, 1059, 1067, 1108, 1116, 1128, 1159], "ζ = 1/2": [59, 73, 79, 80, 84, 93, 95, 101, 107, 112, 114, 120, 124, 136, 141, 142, 145, 148, 163, 168, 174, 180, 188, 195, 198, 212, 215, 228, 237, 251, 252, 255, 261, 276, 279, 287, 294, 297, 297, 308, 319, 327, 420, 426, 432, 448, 451, 475, 485, 494, 539, 551, 555, 557, 561, 570, 592, 593, 597, 605, 618, 619, 913, 914, 921, 931, 932, 973, 977, 983, 996, 999, 1066, 1067, 1110, 1116, 1132, 1156]}, "(0, 0, ζ)": {"ζ = 0": [0, 0, 0, 71, 90, 97, 102, 107, 111, 117, 120, 125, 129, 132, 134, 145, 147, 153, 162, 166, 176, 190, 196, 197, 203, 207, 216, 219, 229, 242, 244, 256, 265, 271, 281, 285, 295, 299, 301, 307, 309, 342, 419, 425, 435, 444, 452, 480, 481, 492, 541, 548, 550, 559, 564, 568, 593, 595, 600, 603, 616, 616, 904, 915, 931, 938, 939, 953, 974, 984, 992, 998, 1049, 1060, 1100, 1111, 1161, 1162], "ζ = 1/4*": [30, 33, 56, 74, 82, 92, 98, 104, 111, 115, 118, 124, 130, 133, 136, 145, 149, 152, 161, 165, 175, 180, 198, 200, 204, 205, 217, 218, 227, 242, 246, 255, 263, 275, 282, 285, 295, 296, 301, 309, 313, 342, 420, 425, 435, 443, 452, 480, 482, 492, 542, 547, 550, 560, 563, 567, 593, 596, 600, 602, 616, 617, 905, 914, 931, 938, 940, 952, 974, 984, 993, 998, 1051, 1058, 1100, 1111, 1161, 1164], "ζ = 1/2": [51, 61, 65, 68, 77, 95, 98, 107, 110, 111, 120, 122, 128, 131, 138, 143, 149, 150, 156, 162, 176, 179, 200, 200, 203, 204, 218, 218, 224, 244, 246, 257, 259, 280, 282, 283, 293, 295, 302, 311, 315, 343, 421, 423, 436, 442, 452, 480, 482, 491, 544, 545, 549, 561, 563, 567, 593, 597, 600, 602, 616, 618, 908, 913, 931, 938, 940, 952, 975, 983, 994, 998, 1054, 1055, 1101, 1110, 1162, 1165]}}, "density_of_states": {"bin_width_cm-1": 100, "percent_of_modes": [8, 23, 16, 6, 10, 10, 5, 0, 0, 11, 5, 4]}, "mean_frequency_cm-1": 444, "mean_frequency_by_element_cm-1": {"Sr": 123, "Zn": 177, "Mn": 193, "P": 636, "O": 501}, "debye_temperature_of_the_mean_frequency_K": 852, "widest_gap_cm-1": 277, "branch_groups": [{"branches": 42, "range_cm-1": [0, 344], "kinetic_energy_percent": {"O": 48, "Sr": 14, "Mn": 14, "Zn": 14}}, {"branches": 8, "range_cm-1": [412, 495], "kinetic_energy_percent": {"O": 93}}, {"branches": 6, "range_cm-1": [537, 571], "kinetic_energy_percent": {"O": 77, "P": 22}}, {"branches": 6, "range_cm-1": [580, 627], "kinetic_energy_percent": {"O": 78, "P": 20}}, {"branches": 10, "range_cm-1": [904, 1040], "kinetic_energy_percent": {"O": 74, "P": 25}}, {"branches": 6, "range_cm-1": [1048, 1176], "kinetic_energy_percent": {"O": 58, "P": 42}}], "zero_point_energy_meV_per_atom": 82.6, "vibrational_free_energy_meV_per_atom": {"50 K": 82, "100 K": 81, "200 K": 71, "298 K": 55, "600 K": -28, "1000 K": -189}, "vibrational_entropy_J_per_K_mol_atoms": {"50 K": 1.4, "100 K": 5.2, "200 K": 12.7, "298 K": 18.9, "600 K": 32.8, "1000 K": 44.5}, "isochoric_heat_capacity_J_per_K_mol_atoms": {"50 K": 3.2, "100 K": 8.0, "200 K": 13.8, "298 K": 17.2, "600 K": 22.0, "1000 K": 23.7}, "isochoric_specific_heat_at_298_K_J_per_g_K": 0.562, "mean_on_site_force_constant_N_per_m": {"Sr": 95, "Zn": 169, "Mn": 152, "P": 994, "O": 328}, "rms_displacement_along_one_axis_at_298_K_Å": {"Sr": 0.095, "Zn": 0.095, "Mn": 0.089, "P": 0.075, "O": 0.098}, "rms_displacement_along_one_axis_at_0_K_Å": {"Sr": 0.043, "Zn": 0.045, "Mn": 0.045, "P": 0.041, "O": 0.059}, "rms_displacement_by_axis_at_298_K_Å": {"Sr": {"a": 0.109, "b": 0.09, "c": 0.091}, "Zn": {"a": 0.081, "b": 0.11, "c": 0.099}, "Mn": {"a": 0.084, "b": 0.1, "c": 0.089}, "P": {"a": 0.07, "b": 0.08, "c": 0.076}, "O": {"a": 0.095, "b": 0.101, "c": 0.1}}}, "structure": {"cell": {"a": 5.463, "b": 6.906, "c": 9.427, "alpha": 110.5, "beta": 102.04, "gamma": 97.72}, "sites": [["Sr", "2i", 0.2395, 0.2988, 0.047], ["Zn", "2i", 0.0059, 0.1202, 0.3583], ["Mn", "2i", 0.3731, 0.6665, 0.4415], ["P", "2i", 0.164, 0.4831, 0.7021], ["P", "2i", 0.3909, 0.9176, 0.2236], ["O", "2i", 0.016, 0.2527, 0.5841], ["O", "2i", 0.0422, 0.3811, 0.3063], ["O", "2i", 0.2044, 0.9493, 0.0936], ["O", "2i", 0.2627, 0.5025, 0.8695], ["O", "2i", 0.3234, 0.6935, 0.22], ["O", "2i", 0.3289, 0.0311, 0.7839], ["O", "2i", 0.3582, 0.0732, 0.3836], ["O", "2i", 0.3867, 0.5554, 0.6405]], "relaxed_in": "r²SCAN+U (U = 1.7 eV on Mn)", "starting_structure": "a calculated one from the Materials Project"}, "ground_state": {"method": "r²SCAN+U", "program": "dft", "energy_above_hull_meV_per_atom": 14, "magnetic_order": "antiferromagnetic"}, "notes_on_the_results": {"notes": ["The zone's boundary is listed only where a wave doubles the cell. The softest mode there has 40% of its kinetic energy on O, 22% on Zn, 21% on Mn and 15% on P, and moves the atoms mostly along a. O moves furthest.", "The forces are those of its calculated antiferromagnetic order at 0 K."]}, "run_times": {"this_property": ["r²SCAN+U single point, 352 runs (spin-polarised): from 21 s (52 atoms, 24 k-points) to 2.7 min (104 atoms, 12 k-points) on 16 vCPUs, summing to 6.9 h.", "PBEsol+U single point, 2 runs (52 atoms, spin-polarised): 36 s (16 k-points) and 2.3 min (72 k-points) on 4 vCPUs.", "PBEsol+U relaxation (52 atoms, 16 k-points, spin-polarised, 6 steps): 78 s on 4 vCPUs (Intel Xeon Platinum 8375C).", "PBEsol+U single point with band energies (52 atoms, 72 k-points, bands at 77 k-points, spin-polarised): 6 s on one H100 GPU.", "PBEsol+U single point with band energies (52 atoms, 72 k-points, bands at 29 k-points, spin-polarised): 63 s on 16 vCPUs (AMD EPYC).", "PBEsol+U DFPT permittivity and Born charges with their ground state (52 atoms, 16 k-points, 16-point k-mesh for the field's response in a reduced basis, spin-polarised): 9.7 min on 16 vCPUs (AMD EPYC).", "phonopy, phonon spectrum and thermal properties from given force constants (26 atoms): 47 s on 4 vCPUs (Intel Xeon).", "phonopy, phonon density of states from given force constants (26 atoms): 17 s on 4 vCPUs (Intel Xeon).", "phonopy, phonon dispersion from given force constants (26 atoms): 2 s on 4 vCPUs (Intel Xeon).", "Together these used 114 vCPU-hours and 6 s of an H100."]}}